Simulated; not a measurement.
{"formula": "MoCrIr2", "space_group": "P4/mmm", "property": "Bader charges", "method": {"name": "r²SCAN, with Bader's analysis of the density", "program": "our DFT code", "known_error": "In our tests on over 100 crystals, our DFT code's and VASP's mean charges of an element differed by 0.01 e in the median, and by about 0.3 e at most, in perchlorates, where our DFT code's match a calculation with all the electrons."}, "notes": ["A Bader charge is not an oxidation state: in a salt it's usually smaller, and in an alloy it also counts how the atoms share the space.", "Our own script averages the atoms' charges, and gives any maximum of the density on a bond between two like atoms of a non-metal or metalloid to those atoms.", "Electrons between the atoms, as in an electride, count as an atom's unless the density has a maximum there.", "The values leave out spin–orbit coupling.", "The remaining notes are on the crystal's structure and ground state.", "r²SCAN puts the magnetic metals Cr, Fe and Co too low in energy beside many of their compounds, so one that has been made can seem unstable, most of all where that element is among its competing phases.", "r²SCAN can give a metal moments that are too large, or that the real one lacks, and can choose the wrong order."], "values": {"mean_charges_e": {"Mo": 0.89, "Cr": 0.95, "Ir": -0.92}, "mean_basin_volumes_Å3": {"Mo": 12.3, "Cr": 9.8, "Ir": 17.4}}, "structure": {"cell": {"a": 2.748, "c": 7.539}, "sites": [["Mo", "1a", 0, 0, 0], ["Cr", "1b", 0, 0, 0.5], ["Ir", "2h", 0.5, 0.5, 0.2538]], "relaxed_in": "r²SCAN", "starting_structure": "a calculated one from the Alexandria database"}, "ground_state": {"method": "r²SCAN", "program": "our DFT code", "energy_above_hull_meV_per_atom": 28, "magnetic_order": "antiferromagnetic"}, "run_times": {"this_property": ["Our DFT code, r²SCAN single point with Bader charges (8 atoms, 810 k-points, spin-polarised): 59 s on 4 vCPUs (Intel Xeon)."]}}